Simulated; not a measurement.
{"formula": "Cs2Na2CeO4", "space_group": "C2/m", "property": "refractive index and optical absorption", "method": {"name": "r²SCAN by independent particles, moved to HSE06's gap, without excitons, local fields, phonons or spin–orbit coupling", "program": "dft", "known_error": "In our tests on 54 crystals with direct gaps over 1.2 eV, it missed the refractive index measured below the gap by 3% on average, while Abbe numbers were about a quarter too high, and absorption near the edge was often only half the measured."}, "notes": ["r²SCAN misplaces the f levels of Ce, so the transitions from or to them are unreliable.", "The onsets share the error of HSE06's gap. In our three tests on gaps that end in an empty f level, HSE06 without spin–orbit coupling lay 0 to 1.1 eV above the measured optical gap.", "Coordinates of k are in the reciprocal axes of the conventional cell.", "The remaining notes are on the crystal's structure and ground state.", "The gap in r²SCAN is typically 20 to 30% too narrow, by our tests."], "caution": "Some of these results are doubtful; see the notes after them.", "values": {"refractive_index_at_long_wavelengths": 1.86, "electronic_permittivity": 3.45, "refractive_index_at_589_nm": 1.9, "refractive_index_at_589_nm_by_polarisation": {"at 11° from c": 1.85, "along b": 1.92, "at 31° from a": 1.93}, "birefringence_at_long_wavelengths": 0.073, "birefringence_at_589_nm": 0.081, "abbe_number": 26, "onset_of_direct_absorption_at_1_per_μm_eV": 4.31, "onset_above_band_gap_eV": 0.21, "onset_of_direct_absorption_at_10_per_μm_eV": 4.49, "direct_absorption_at_589_nm_per_μm": 0, "efficiency_of_an_ideal_solar_cell_0.5_μm_thick_by_direct_absorption_percent": 0.0}, "structure": {"cell": {"a": 13.792, "b": 3.756, "c": 6.921, "beta": 109.95}, "sites": [["Cs", "4i", 0.1377, 0, 0.5414], ["Na", "4i", 0.3216, 0, 0.0308], ["Ce", "2a", 0, 0, 0], ["O", "4i", 0.1721, 0, 0.1301], ["O", "4i", 0.4914, 0, 0.2035]], "relaxed_in": "r²SCAN", "starting_structure": "a calculated one from the Alexandria database"}, "ground_state": {"method": "r²SCAN", "program": "dft", "energy_above_hull_meV_per_atom": 44, "magnetic_order": "none"}, "notes_on_the_results": {"notes": ["Every transition is moved up by 1.65 eV, which makes the least direct gap 4.14 eV, as in HSE06. The band gap in HSE06 is 4.10 eV, and without phonons nothing is absorbed between the two.", "The transition across r²SCAN's least direct gap, at the zone-boundary point k = (1, 0, 0), is forbidden or nearly so: its Kane energy 2|p|²/m is under 0.01 eV. The first transition at that point whose mean Kane energy is 1 eV or more lies 2.25 eV higher.", "Some polarisation reaches 1 per μm at 4.18 eV, and at 4.37 eV all of them do, a spread of 0.19 eV. The first polarisation lies at 43° from c and the last at 12° from a, 79° apart. In between, the strongest absorption falls back to 0.93 per μm, at 4.30 eV.", "Up to 11 eV, the mean ε₂, smoothed by 0.1 eV, has 5 peaks, of which the lowest in energy and the most prominent are 2.1 at 5.1 eV, 2.8 at 6.2 eV, 2.9 at 6.8 eV and 3.7 at 9.5 eV.", "Spin–orbit coupling, which is left out, narrows the band gap by 0.08 eV, and may move the onsets by as much."]}, "run_times": {"this_property": ["HSE06 single point with band energies (9 atoms, 72 k-points, bands at 6 k-points): 81 s on 16 vCPUs (Intel Xeon).", "r²SCAN single point with independent-particle optics (9 atoms, 108 k-points, 82 bands, k·p interpolation between the k-points): 40 s on 4 vCPUs (Intel Xeon).", "r²SCAN single point with independent-particle optics (9 atoms, 108 k-points, 1 k-point for the optics, 27 empty bands): 17 s on 4 vCPUs (Intel Xeon).", "Together these used 25 vCPU-minutes."]}}